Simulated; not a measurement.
{"series": "Exchange of OiPr in Hf(OiPr)4 with a co-reactant, in the gas", "what_changes": "the co-reactant", "about": "These values are gathered from the members' own records, and the series may have further members that aren't given here. A pair of members is compared in the methods that have both. The methods disagree on it if two put it in opposite orders, each by more than any stated margin, and it's otherwise too close to tell if one is within that margin. Signs are counted likewise. A percentage is null where the mean size is within the margin. Agreement between methods doesn't show that they're right.", "quantities": [{"quantity": "the reaction's enthalpy at 298 K, in kJ/mol", "methods_and_checks": ["Single points, in Gaussian bases, on PBE0-D3(BJ) structures, with shared vibrational and spin–orbit terms. CCSD(T) is in a triple-zeta basis, with MP2's correction to quadruple zeta. A member may never have been made. The check that follows covers only the members that are marked as within it. On 30 measured exchange enthalpies (nearly all the mean, per ligand, of replacing all of a centre's halides, methyls or hydrides with HF or water), ωB97M-V is off by a mean of 5 kJ/mol (11%), and passes the marks that were set beforehand."], "members": [{"member": "HF, which leaves F on the centre and gives H–OiPr", "ωB97M-V": -46.9, "PBE0-D3(BJ)": -45.8, "r²SCAN-D4": -50.4, "ωB97M(2)": -42.7}, {"member": "NH3, which leaves NH2 on the centre and gives H–OiPr", "ωB97M-V": 73.5, "PBE0-D3(BJ)": 72.7, "r²SCAN-D4": 74.8, "ωB97M(2)": 76.6}, {"member": "H2O, which leaves OH on the centre and gives H–OiPr", "ωB97M-V": 10.3, "PBE0-D3(BJ)": 11.9, "r²SCAN-D4": 10.6, "ωB97M(2)": 14.0}, {"member": "H2S, which leaves SH on the centre and gives H–OiPr", "ωB97M-V": 35.9, "PBE0-D3(BJ)": 28.8, "r²SCAN-D4": 33.0, "ωB97M(2)": 35.4}], "agreement": {"margin": 4.0, "all methods": {"on_each_member's_sign": {"agree": 4, "disagree": 0}, "on_each_pair's_order": {"agree": 6, "disagree": 0}}, "PBE0-D3(BJ) against ωB97M-V": {"on_each_member's_sign": {"agree": 4, "disagree": 0}, "on_each_pair's_order": {"agree": 6, "disagree": 0}, "mean_difference": -1.3, "mean_absolute_difference_as_percent_of_the_mean_size": 6.4, "mean_absolute_difference_in_changes_between_members_as_percent_of_their_mean_size": 7.2}, "r²SCAN-D4 against ωB97M-V": {"on_each_member's_sign": {"agree": 4, "disagree": 0}, "on_each_pair's_order": {"agree": 6, "disagree": 0}, "mean_difference": -1.2, "mean_absolute_difference_as_percent_of_the_mean_size": 4.8, "mean_absolute_difference_in_changes_between_members_as_percent_of_their_mean_size": 4.6}, "ωB97M(2) against ωB97M-V": {"on_each_member's_sign": {"agree": 4, "disagree": 0}, "on_each_pair's_order": {"agree": 6, "disagree": 0}, "mean_difference": 2.62, "mean_absolute_difference_as_percent_of_the_mean_size": 6.9, "mean_absolute_difference_in_changes_between_members_as_percent_of_their_mean_size": 3.8}}}, {"quantity": "the saddle point's enthalpy over the separate reactants at 298 K, in kJ/mol", "methods_and_checks": ["Single points, in Gaussian bases, on PBE0-D3(BJ) structures, with shared vibrational and spin–orbit terms. CCSD(T) is in a triple-zeta basis, with MP2's correction to quadruple zeta. A member may never have been made. The check that follows covers only the members that are marked as within it. A check on 9 measured activation energies (of β-hydride elimination from alkyls of B, Al and Ga, and of the decay of SiH4, Si2H6 and GeH4) missed its marks, as only 5 gave a saddle in PBE0. With ωB97M-V added for such saddles, 9 of the same cases give one, and ωB97M-V is off by a mean of 10 kJ/mol (6.3%), and most on Si2H6, whose saddle lies under its products. Its changes between like molecules are 83% off, and too few are clear for a verdict. Any complex of the two reactants isn't calculated here. Where a Lewis acid meets a base such as NH3 or H2O, the barrier from their complex can be higher by 100 kJ/mol or more."], "members": [{"member": "HF, which leaves F on the centre and gives H–OiPr", "note": "The saddle lies below the separate reactants, which first bind to each other. In enthalpy the saddle lies below the separate products, so parting those takes more than this barrier.", "ωB97M-V": -46.9, "PBE0-D3(BJ)": -45.5, "r²SCAN-D4": -53.8, "ωB97M(2)": -43.2}, {"member": "NH3, which leaves NH2 on the centre and gives H–OiPr", "note": "In enthalpy the saddle lies below the separate products, so parting those takes more than this barrier.", "ωB97M-V": 34.4, "PBE0-D3(BJ)": 32.5, "r²SCAN-D4": 30.9, "ωB97M(2)": 37.6}, {"member": "H2O, which leaves OH on the centre and gives H–OiPr", "note": "The saddle lies below the separate reactants, which first bind to each other. In enthalpy the saddle lies below the separate products, so parting those takes more than this barrier.", "ωB97M-V": -17.1, "PBE0-D3(BJ)": -16.7, "r²SCAN-D4": -22.7, "ωB97M(2)": -13.5}, {"member": "H2S, which leaves SH on the centre and gives H–OiPr", "note": "In enthalpy the saddle lies below the separate products, so parting those takes more than this barrier.", "ωB97M-V": 8.0, "PBE0-D3(BJ)": -2.5, "r²SCAN-D4": -5.1, "ωB97M(2)": 7.8}], "agreement": {"margin": 4.0, "all methods": {"on_each_member's_sign": {"agree": 3, "disagree": 1}, "on_each_pair's_order": {"agree": 6, "disagree": 0}}, "PBE0-D3(BJ) against ωB97M-V": {"on_each_member's_sign": {"agree": 3, "disagree": 0, "too_close_to_tell": 1}, "on_each_pair's_order": {"agree": 6, "disagree": 0}, "mean_difference": -2.65, "mean_absolute_difference_as_percent_of_the_mean_size": 13.3, "mean_absolute_difference_in_changes_between_members_as_percent_of_their_mean_size": 14.1}, "r²SCAN-D4 against ωB97M-V": {"on_each_member's_sign": {"agree": 3, "disagree": 1}, "on_each_pair's_order": {"agree": 6, "disagree": 0}, "mean_difference": -7.27, "mean_absolute_difference_as_percent_of_the_mean_size": 27.3, "mean_absolute_difference_in_changes_between_members_as_percent_of_their_mean_size": 11.2}, "ωB97M(2) against ωB97M-V": {"on_each_member's_sign": {"agree": 4, "disagree": 0}, "on_each_pair's_order": {"agree": 6, "disagree": 0}, "mean_difference": 2.58, "mean_absolute_difference_as_percent_of_the_mean_size": 10.1, "mean_absolute_difference_in_changes_between_members_as_percent_of_their_mean_size": 4.5}}}]}